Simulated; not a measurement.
{"formula": "InSb2Se4Br", "space_group": "C2/m", "property": "relaxed structure and ground state", "method": {"name": "revPBE+D3", "program": "dft", "in_general": "The crystal is relaxed with density functional theory in a plane-wave PAW code, using revPBE+D3, with spin. That is revPBE, a GGA functional, with the D3(BJ) correction for dispersion forces. DFT starts from a learned potential's guess (PET-MAD or PET-OMat) where that lies near the starting structure, and from the starting structure too where the guess goes far. A few collinear magnetic orders are tried wherever a moment survives, and the relaxation keeps the starting symmetry unless such an order lowers it. All this is at 0 K, for perfectly ordered crystals, without zero-point energy, spin–orbit coupling or a Hubbard U."}, "values": {"volume_Å3_per_atom": 26.35, "density_g_per_cm3": 5.94, "formation_energy_eV_per_atom": -0.427, "band_gap_eV": 0.96, "least_direct_gap_eV": 1.05, "magnetic_order": "none"}, "structure": {"cell": {"a": 20.481, "b": 3.986, "c": 11.707, "beta": 118.09}, "sites": [["In", "4i", 0.1606, 0, 0.4337], ["Sb", "4i", 0.2045, 0, 0.1005], ["Sb", "4i", 0.4499, 0, 0.2235], ["Se", "4i", 0.0366, 0, 0.2063], ["Se", "4i", 0.178, 0, 0.8551], ["Se", "4i", 0.2839, 0, 0.6587], ["Se", "4i", 0.4024, 0, 0.971], ["Br", "4i", 0.4, 0, 0.4679]], "relaxed_in": "revPBE+D3", "starting_structure": "a measured one from the Crystallography Open Database", "before_relaxation": {"space_group": "C2/m", "cell": {"a": 20.772, "b": 4.002, "c": 11.939, "beta": 118.14}, "sites": [["In", "4i", 0.1627, 0, 0.44], ["Sb", "4i", 0.2023, 0, 0.092], ["Sb", "4i", 0.4529, 0, 0.2226], ["Se", "4i", 0.0384, 0, 0.2147], ["Se", "4i", 0.1798, 0, 0.859], ["Se", "4i", 0.2879, 0, 0.6554], ["Se", "4i", 0.4028, 0, 0.9772], ["Br", "4i", 0.3956, 0, 0.4654]]}}, "measured": ["Measured at an unlisted temperature: a = 20.772 Å, b = 4.002 Å, c = 11.939 Å and β = 118.14° (Wang and Hwu, Chemistry of Materials, 2007; COD 4001461). The relaxed volume is 3.7% smaller. In the measured cell, the relaxed fractional coordinates put every atom within 0.11 Å of its measured place."], "notes_on_the_results": {"notes": ["Relaxed InSb₂Se₄Br: space group C2/m, 16 atoms in the primitive cell, 26.35 Å³ per atom, 5.94 g/cm³", "Neighbours: In has 4 Se (1 at 2.66, 1 at 2.68 and 2 at 2.76 Å) and 2 Br at 2.86 Å [InSe₄Br₂ octahedron]. Sb1 has 7 Se (5 at 2.66 to 2.98 and 2 at 3.37 Å). Sb2 has 5 Se (1 at 2.64, 2 at 2.74 and 2 at 3.07 Å) and 2 Br at 3.46 and 3.47 Å. Se1 has 1 In at 2.68 Å and 2 Sb at 2.74 Å. Se2 has 5 Sb (1 at 2.66, 2 at 2.98 and 2 at 3.07 Å). Se3 has 3 In (1 at 2.66 and 2 at 2.76 Å) and 2 Sb at 3.37 Å. Se4 has 3 Sb (1 at 2.64 and 2 at 2.78 Å). Br has 2 In at 2.86 Å (88° apart) and 2 Sb at 3.46 and 3.47 Å. The shortest In–In distance is 3.80 Å and Sb–Sb 3.99 Å.", "The strongest bonds, judged by their lengths, form layers, and the shortest contact between those is Se–Se at 3.30 Å.", "Formation energy: −0.427 eV per atom, from fcc In (space group Fm-3m, not its usual form), rhombohedral Sb (space group R-3m), trigonal Se (space group P3_121) and solid Br₂ (space group Cmce).", "Magnetism: no moments survive from a start with parallel spins.", "Band gap (revPBE+D3): 0.96 eV, indirect, from a point near k = (0.4, 0, 0.15) to a point near k = (0.58, 0, −0.5). At their nearest, the two edges' k-points lie 0.25 Å⁻¹ apart. The least direct gap is 1.05 eV, at a point near k = (0.51, 0, −0.53). Here k is in the reciprocal axes of the conventional cell."]}, "run_times": {"this_calculation": ["revPBE+D3 single point (16 atoms, 24 k-points, spin-polarised): 39 s on 4 vCPUs (Intel Xeon).", "revPBE+D3 relaxation (16 atoms, 24 k-points, 9 steps): 65 s on 4 vCPUs (Intel Xeon).", "revPBE+D3 relaxation (16 atoms, 90 k-points, 6 steps): 13 s on 16 vCPUs (AMD EPYC).", "revPBE+D3 single point with band energies (16 atoms, 24 k-points, bands at 63 k-points): 9 s on 16 vCPUs (AMD EPYC).", "revPBE+D3 single point with band energies, 3 runs (16 atoms, 24 k-points): from 9 s (bands at 11 k-points) to 26 s (bands at 23 k-points) on 4 vCPUs, summing to 50 s.", "s-dftd3, D3 dispersion energies at several volumes (16 atoms): 1 s on 4 vCPUs (AMD EPYC).", "Together these used 16 vCPU-minutes."]}}